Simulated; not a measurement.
{"formula": "Li2CePaTe4", "space_group": "P2/m", "property": "orbital make-up of the electronic states", "method": {"name": "r²SCAN+rVV10, with Löwdin's projections of the states", "program": "our DFT code", "known_error": "In our tests on 61 crystals, our DFT code and VASP agreed within 0.05 eV on a centre and 1 point on a share nine times in ten, but another choice of orbitals often changes a share by 10 to 60% of itself, and typically moves a centre by 0.1 eV, or by 0.3 for an early metal's d and 0.7 for a metal's p."}, "notes": ["Our DFT code projects the states on free atoms' orbitals, made orthogonal by Löwdin's method, and our own script averages over energy, so counts and shares are approximate.", "A shell's centre is the mean energy of the middle 80% of its filled states, over all its element's atoms, and its marks are the means around their 10% and 90% points. Its count includes its share of the bonds, so a formally empty shell has one too.", "Energies are from the Fermi level, and states are counted down to −12 eV, or −17 for Ce 5d, Pa 6d, Te 5s and Te 5p. A shell may have gaps between its marks, so its centre is a mean and needn't be a level. Weight in a distant band can pull a mark far out, and the centre too.", "In reality the 5f states of Pa are much changed by spin–orbit coupling and by correlation, which are left out, so their figures are only a rough guide.", "Densities of states are of both spins, and are converged to about 5%, except beside narrow peaks and in dips. Those at the Fermi level are averaged over about 0.1 eV, so beside a steep edge they take in its tail.", "The rest of the states lies in shells that aren't named, such as most elements' outer s, or in no orbital, as between the atoms. Most metals' empty p shells aren't projected on, so their neighbours' counts and shares take in part of that weight.", "The d shells of Ce and Pa are wide enough to take in part of the neighbours' states, so their weight in the filled states and at the Fermi level can be too high.", "These states are calculated without spin–orbit coupling, which would split Ce 4f and Te 5p.", "The remaining notes are on the crystal's structure and ground state.", "Few compounds of Pa have been made, so a missing competing phase is likelier than usual.", "r²SCAN leaves the 4f electron of trivalent Ce at the Fermi level, which can make an insulator a metal. A partly filled 4f shell has several states in r²SCAN, and a calculation can end in one that is up to 0.1 eV per atom above the lowest.", "A partly filled 5f shell has several states in r²SCAN, and a calculation can end in one that is up to 0.1 eV per atom above the lowest, with another gap and another ranking of the magnetic orders. In our tests, r²SCAN's volumes for metals with moments on uranium, plutonium or americium ran from 6% too small to 15% too large.", "The ground state's moments on protactinium are the spins alone, without the orbital moments that spin–orbit coupling brings. The real moments on protactinium, and their order, may be quite different, and in many such metals they vanish.", "r²SCAN+rVV10 can give a metal moments that are too large, or that the real one lacks, and can choose the wrong order."], "caution": "The crystal's structure or ground state is in some doubt; see the notes after the results.", "structure": {"cell": {"a": 7.715, "b": 4.367, "c": 7.524, "beta": 109.44}, "sites": [["Li", "1a", 0, 0, 0], ["Li", "1e", 0.5, 0.5, 0], ["Ce", "1f", 0, 0.5, 0.5], ["Pa", "1g", 0.5, 0, 0.5], ["Te", "2m", 0.2611, 0, 0.7641], ["Te", "2n", 0.2481, 0.5, 0.2365]], "relaxed_in": "r²SCAN+rVV10", "starting_structure": "a calculated one from the Alexandria database"}, "values": {"filled_shells": {"Ce 5d": {"electrons_per_atom": 1.9, "centre_eV": null, "lower_mark_eV": null, "upper_mark_eV": -1.4}, "Ce 4f": {"electrons_per_atom": 1.3, "centre_eV": -0.78, "lower_mark_eV": -2.2, "upper_mark_eV": -0.5}, "Pa 6d": {"electrons_per_atom": 2.5, "centre_eV": null, "lower_mark_eV": null, "upper_mark_eV": -1.3}, "Pa 5f": {"electrons_per_atom": 1.9, "centre_eV": -0.68, "lower_mark_eV": -3.0, "upper_mark_eV": -0.1}, "Te 5s": {"electrons_per_atom": 1.7, "centre_eV": -11.59, "lower_mark_eV": -12.0, "upper_mark_eV": -10.6}, "Te 5p": {"electrons_per_atom": 4.6, "centre_eV": -3.23, "lower_mark_eV": -4.5, "upper_mark_eV": -2.2}}, "states_at_the_fermi_level_per_eV_per_atom": 0.37, "mean_states_per_eV_per_atom_in_ranges_from_the_fermi_level": {"−1.5 to 0 eV": 0.25, "−0.3 to 0 eV": 0.72, "0 to 0.3 eV": 0.44, "0 to 1.5 eV": 1.72}, "shares_at_the_fermi_level_percent": {"Pa 5f": 57, "Pa 6d": 14, "Ce 5d": 13, "Ce 4f": 7, "Te 5p": 6, "Te 5s": 1, "the rest": 3}, "states_at_the_fermi_level_per_eV_per_atom_of_its_element": {"Ce 5d": 0.38, "Ce 4f": 0.2, "Pa 6d": 0.4, "Pa 5f": 1.69, "Te 5s": 0.004, "Te 5p": 0.045}}, "ground_state": {"method": "r²SCAN+rVV10", "program": "our DFT code", "energy_above_hull_meV_per_atom": 44, "magnetic_order": "ferrimagnetic", "kind_of_order_is_decided_in_this_method": false}, "notes_on_the_results": {"notes": ["Part of Ce 5d lies far down, among the s bands, which pull its lower mark down to −9.7 eV, and can pull its centre too, which comes out at −3.70 eV, so neither is given as a value.", "Part of Pa 6d lies far down, among the s bands, which pull its lower mark down to −10.7 eV, and can pull its centre too, which comes out at −4.07 eV, so neither is given as a value.", "Within 1.5 eV of the Fermi level the density of states, per eV and atom and averaged over about 0.1 eV, is highest (3.92) at +1.35 eV. Unaveraged, it is under 0.002, as in a gap or a very light band, from about −1.67 to −0.72 eV.", "The remaining notes are on the crystal's structure and ground state.", "The magnetic order is undecided, since the lowest states are too close to rank with confidence. Its opposed Ce and Pa moments are equal, as in an antiferromagnet, and it counts as ferrimagnetic only because the cell that was calculated lacks the symmetry that relates their sites in the structure that is given.", "In its magnetic order, a distortion shifts atoms by up to 0.02 Å, which is averaged out in the structure that is given.", "Spin–orbit coupling, which is left out, splits the 5f bands of protactinium, and DFT can miss strong correlation in them, so the real states at the Fermi level may be quite different.", "A further run with spin–orbit coupling ended with markedly other moments than the ground state's, which may or may not be the coupling's doing."]}, "run_times": {"this_property": ["Our DFT code, r²SCAN+rVV10 single point with density of states (16 atoms, 96 k-points, 720-point k-mesh for the density of states, spin-polarised): 28 min on 16 vCPUs (Intel Xeon)."]}}